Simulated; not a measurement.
{"formula": "In3AlN4", "space_group": "Cm", "property": "spontaneous polarisation and its reversal", "method": {"name": "r²SCAN, by the Berry phase along a path from a relaxed non-polar structure, at 0 K", "program": "The DFT code, with our own scripts for that structure, the path, the branch and the barrier", "known_error": "The error of these figures isn't known, since our tests against measurement counted no such run."}, "notes": ["Of five far references that were found, DFT was given only the two that a learned potential, PET-OMat, chose after relaxing each itself. No value here is the potential's.", "The search can miss a real ferroelectric, as in our tests it did NaNO₂, which reverses by turning its groups."], "caution": "Some of these results are doubtful; see the notes after them.", "values": {"spontaneous_polarisation_μC_per_cm2": null, "switching_barrier_upper_bound_meV_per_atom": null, "polar_well_depth_upper_bound_meV_per_atom": null, "ideal_switching_field_upper_bound_MV_per_cm": null}, "structure": {"cell": {"a": 12.596, "b": 3.421, "c": 5.952, "beta": 117.86}, "sites": [["In", "2a", 0, 0, 0], ["In", "2a", 0.2424, 0, 0.9055], ["In", "2a", 0.4867, 0, 0.4897], ["Al", "2a", 0.7442, 0, 0.4169], ["N", "2a", 0.1964, 0, 0.2227], ["N", "2a", 0.4326, 0, 0.0973], ["N", "2a", 0.6818, 0, 0.6555], ["N", "2a", 0.9157, 0, 0.5901]], "relaxed_in": "r²SCAN", "starting_structure": "an ordered model of a disordered alloy, made by putting other elements into a structure from the Materials Project or the Crystallography Open Database and relaxing it with the learned potential PET-OMat"}, "ground_state": {"method": "r²SCAN", "program": "dft", "energy_above_hull_meV_per_atom": 69, "magnetic_order": "none"}, "notes_on_the_results": {"notes": ["This run failed a check, so its figures are only in these notes, as calculated, and aren't given as values. The route that was found is so long and so high that it says little of the crystal's own polarisation.", "The polarisation came out as 115 μC/cm², along [0.99 0 1]. The polarisation is the change from the reference, a non-polar structure halfway to the reversed crystal, on the one branch that the Berry phase follows over 11 points of a path from there to the crystal, which are interpolated and not relaxed. It is the charge that this route carries, and one that moves other atoms, or turns whole molecules, can give another size or the opposite sign.", "Relaxed with its symmetry held, the reference has space group Cmmm, and came out 243 meV per atom above the crystal.", "With its own axes and origin, it has a = 6.409 Å, b = 9.047 Å and c = 3.198 Å, with In at 2a (0, 0, 0), In at 4f (0.25, 0.25, 0.5), Al at 2b (0.5, 0, 0), N at 4h (0.2683, 0, 0.5) and N at 4i (0, 0.2652, 0).", "From the reference to the crystal, the crystal's sites move along the polarisation by In1 +0.76, In2 +0.67, In3 +0.62, Al +0.69, N1 +0.17, N2 −0.16, N3 0.00 and N4 −0.01 Å, measured from the mean of the N atoms. The largest shift in any direction is 0.91 Å, of In.", "Barrier to reversal: at most 349 meV per atom, at 54% of the way from the crystal to the reference. The points between the two are interpolated and not relaxed, so the hump may be far smaller or absent on a better path, and another route could be easier. Without the hump, the barrier would be the reference's own height.", "Ideal switching field: at most 136 MV/cm, from the path's steepest slope of the energy against the polarisation, with the whole crystal turning over at once. Real crystals switch at far lower fields, by moving the walls between domains, if they don't break down first.", "The path has a gap at every point that was calculated, and the reference's is 0.97 eV.", "Another reference, in space group I4/mmm, lies 250 meV per atom above the crystal. Its unrelaxed path's barrier is 358 meV per atom. It gives the same polarisation.", "The search found only far references, which take a large shear, or a shift of over 1.2 Å for some atom or 0.56 Å as a root mean square. A real crystal may well not switch by so long a route.", "A path with a barrier of over 300 meV per atom doesn't show that a field could reverse the crystal.", "The remaining notes are on the crystal's structure and ground state.", "At its size, the gap in r²SCAN is typically 20 to 40% too narrow, by our tests, and can be under half the real one."]}, "run_times": {"this_property": ["The learned potential PET-OMat, screening of polarisation-switching paths (8 atoms, 5 paths): 23 s on 4 vCPUs (Intel Xeon).", "r²SCAN relaxation, 4 runs (8 atoms): from 6 s (216 k-points, 4 steps) to 14 s (200 k-points, 13 steps) on 16 vCPUs (AMD EPYC), summing to 35 s.", "r²SCAN relaxation (8 atoms, 200 k-points, 4 steps): 6 s on 4 vCPUs (AMD EPYC).", "r²SCAN single point (8 atoms, 400 k-points): 5 s on 4 vCPUs (AMD EPYC).", "r²SCAN single point with band energies (8 atoms, 240 k-points, bands at 330 k-points): 8 s on 16 vCPUs (AMD EPYC).", "r²SCAN single point with band energies, 3 runs (8 atoms): from 5 s (245 k-points, bands at 17 k-points) to 9 s (245 k-points, bands at 114 k-points) on 4 vCPUs (AMD EPYC), summing to 22 s.", "r²SCAN single point with Berry-phase polarisation, 20 runs (8 atoms): from 10 s to 41 s (both of those: 864 k-points) on 16 vCPUs (AMD EPYC), summing to 9.2 min.", "r²SCAN single point with Berry-phase polarisation (8 atoms, 10×10×10 k-mesh): 25 s on 4 vCPUs (AMD EPYC).", "Together these used 2.7 vCPU-hours."]}}